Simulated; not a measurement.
{"formula": "RbGaAl2Cl8", "space_group": "R-3", "property": "Bader charges", "method": {"name": "r²SCAN+rVV10, with Bader's analysis of the density", "program": "our DFT code", "known_error": "In our tests on over 100 crystals, our DFT code's and VASP's mean charges of an element differed by 0.01 e in the median, and by about 0.3 e at most, in perchlorates, where our DFT code's match a calculation with all the electrons."}, "notes": ["A Bader charge is not an oxidation state: in a salt it's usually smaller, and in an alloy it also counts how the atoms share the space.", "Our own script averages the atoms' charges, and gives any maximum of the density on a bond between two like atoms of a non-metal or metalloid to those atoms.", "The remaining notes are on the crystal's structure and ground state.", "The gap of a halide in r²SCAN+rVV10 is typically 25 to 35% too narrow, by our tests."], "structure": {"cell": {"a": 6.526, "c": 27.157}, "sites": [["Rb", "3a", 0, 0, 0], ["Ga", "3b", 0, 0, 0.5], ["Al", "6c", 0, 0, 0.2555], ["Cl", "6c", 0, 0, 0.3343], ["Cl", "18f", 0.0009, 0.3824, 0.437]], "relaxed_in": "r²SCAN+rVV10", "starting_structure": "a calculated one from the Alexandria database"}, "values": {"mean_charges_e": {"Rb": 0.89, "Ga": 0.8, "Al": 2.46, "Cl": -0.83}, "mean_basin_volumes_Å3": {"Rb": 28.9, "Ga": 24.5, "Al": 4.5, "Cl": 33.9}}, "ground_state": {"method": "r²SCAN+rVV10", "program": "our DFT code", "energy_above_hull_meV_per_atom": 24, "magnetic_order": "none"}, "run_times": {"this_property": ["Our DFT code, r²SCAN+rVV10 single point with Bader charges (12 atoms, 196 k-points): 6 s on 16 vCPUs (AMD EPYC)."]}}